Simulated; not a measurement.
{"formula": "CaAl2(NH2)8", "space_group": "Pc", "property": "orbital make-up of the electronic states", "method": {"name": "r²SCAN+rVV10, with Löwdin's projections of the states", "program": "our DFT code", "known_error": "In our tests on 61 crystals, our DFT code and VASP agreed within 0.05 eV on a centre and 1 point on a share nine times in ten, but another choice of orbitals often changes a share by 10 to 60% of itself, and typically moves a centre by 0.1 eV, or by 0.3 for an early metal's d and 0.7 for a metal's p."}, "notes": ["Our DFT code projects the states on free atoms' orbitals, made orthogonal by Löwdin's method, and our own script averages over energy, so counts and shares are approximate.", "A shell's centre is the mean energy of the middle 80% of its filled states, over all its element's atoms, and its marks are the means around their 10% and 90% points. Its count includes its share of the bonds, so a formally empty shell has one too.", "What a shell has below the lowest energy that is counted, as in the 2s bands of N, O and F, is left out, so its count can be short.", "Energies are from the valence-band top, and states are counted down to −12 eV. A shell may have gaps between its marks, so its centre is a mean and needn't be a level. Weight in a distant band can pull a mark far out, and the centre too.", "The shares of the highest filled and the lowest empty state are means over any states that are degenerate with them. Those within 0.3 eV can differ, since a flatter band nearby can outweigh that state.", "The empty d shell of Ca is projected on for the shares, and not for the counts.", "The d shell of Ca is wide enough to take in part of the neighbours' states, so its weight in the filled states can be too high.", "The remaining notes are on the crystal's structure and ground state.", "The gap in r²SCAN+rVV10 is typically 20 to 30% too narrow, by our tests."], "caution": "Some of these results are doubtful; see the notes after them.", "structure": {"cell": {"a": 6.295, "b": 6.187, "c": 12.162, "beta": 90.59}, "sites": [["Ca", "2a", -0.0023, 0.1694, 0.0012], ["Al", "2a", 0.045, 0.0595, 0.258], ["Al", "2a", 0.5473, 0.424, 0.0393], ["N", "2a", 0.0274, 0.3304, 0.1951], ["N", "2a", 0.0716, 0.1328, 0.6401], ["N", "2a", 0.2591, 0.0326, 0.3637], ["N", "2a", 0.2859, 0.4434, 0.9652], ["N", "2a", 0.5627, 0.4174, 0.6679], ["N", "2a", 0.6103, 0.1385, 0.0772], ["N", "2a", 0.7757, 0.49, 0.4534], ["N", "2a", 0.8015, 0.0206, 0.8332], ["H", "2a", 0.1518, 0.4341, 0.1996], ["H", "2a", 0.1972, 0.4276, 0.4886], ["H", "2a", 0.2125, 0.2117, 0.6333], ["H", "2a", 0.2824, 0.4486, 0.8816], ["H", "2a", 0.3294, 0.1711, 0.3903], ["H", "2a", 0.378, 0.0743, 0.8508], ["H", "2a", 0.493, 0.47, 0.7377], ["H", "2a", 0.5174, 0.0235, 0.0415], ["H", "2a", 0.5548, 0.254, 0.6664], ["H", "2a", 0.614, 0.1063, 0.1592], ["H", "2a", 0.697, 0.0924, 0.3592], ["H", "2a", 0.7166, 0.1454, 0.8012], ["H", "2a", 0.765, 0.4839, 0.3702], ["H", "2a", 0.8503, 0.3518, 0.4767], ["H", "2a", 0.8929, 0.4206, 0.2016], ["H", "2a", 0.9585, 0.2503, 0.6408]], "relaxed_in": "r²SCAN+rVV10", "starting_structure": "a calculated one from the Open Quantum Materials Database"}, "values": {"filled_shells": {"Al 3p": {"electrons_per_atom": 0.9, "centre_eV": -3.29, "lower_mark_eV": -5.7, "upper_mark_eV": -0.8}, "N 2p": {"electrons_per_atom": 4.5, "centre_eV": -3.21, "lower_mark_eV": -6.3, "upper_mark_eV": -0.4}, "H 1s": {"electrons_per_atom": 0.4, "centre_eV": -5.75, "lower_mark_eV": -6.7, "upper_mark_eV": -3.4}}, "shares_within_0.3_eV_of_the_valence_band_top_percent": {"N 2p": 93, "Ca 3d": 3, "Al 3p": 1, "the rest": 3}, "shares_within_0.3_eV_of_the_conduction_band_bottom_percent": {"H 1s": 37, "N 2p": 6, "Al 3p": 2, "the rest": 55}, "shares_of_the_highest_filled_state_percent": {"N 2p": 93, "Ca 3d": 5, "the rest": 2}, "shares_of_the_lowest_empty_state_percent": {"H 1s": 37, "N 2p": 4, "Al 3p": 1, "the rest": 58}}, "ground_state": {"method": "r²SCAN+rVV10", "program": "our DFT code", "energy_above_hull_meV_per_atom": 6, "magnetic_order": "none"}, "notes_on_the_results": {"notes": ["The rest of the states lies in shells that aren't named, such as most elements' outer s, or in no orbital, as between the atoms. At the conduction-band bottom it is so large that the named shells are a poor description. Most metals' empty p shells aren't projected on, so their neighbours' counts and shares take in part of that weight."]}, "run_times": {"this_property": ["Our DFT code, r²SCAN+rVV10 single point with density of states, 2 runs (54 atoms, 48 k-points, 405-point k-mesh for the density of states): 77 s to 3.0 min each on 16 vCPUs.", "Of these, the runs added for the analysis of the shells (methods run: r²SCAN+rVV10) used 21 vCPU-minutes.", "Of these, the runs added for the analysis of the band edges (methods run: r²SCAN+rVV10) used 47 vCPU-minutes.", "A calculation may also rest on runs that weren't added for it."]}}